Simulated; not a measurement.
{"formula": "ScTiAl4", "space_group": "F-43m", "property": "relaxed structure and formation energy", "method": {"name": "r²SCAN", "program": "dft", "known_error": "On alloys and other crystals with few anions or none in our tests, it missed measured formation enthalpies by 0.05 eV per atom and volumes by 1.5% on average. Its competing phases and elements may have used any of our builds. Put on one zero, their energies agreed within 0.13 meV per atom in nine of ten, but about one magnetic run in fifty ended in another state."}, "notes": ["A learned potential took the relaxation's first steps, and DFT finished it. No distortion of lower symmetry was looked for, except any that an order of spins or orbitals brings, so the crystal may be unstable against one.", "The hull is built from a list of measured and predicted phases of these elements, in the same method. Most of those were relaxed by a learned potential and then loosely by DFT, which in a few left the potential's cell as it was.", "In our tests the cohesive energies of 22 transition metals missed by 0.4 eV per atom on average, and a compound carries its elements' errors in proportion.", "The states at the Fermi level are averaged over about 0.1 eV.", "The formation energy is relative to hcp Sc (ferromagnetic in r²SCAN, unlike the real metal; the moments lower that metal by about 40 meV per Sc atom), ω-Ti (lower in r²SCAN than its usual form) and fcc Al.", "Our list of phases has no other structure of this formula, so none was compared.", "r²SCAN can give a metal moments that are too large, or that the real one lacks, and can choose the wrong order."], "structure": {"cell": {"a": 7.412}, "sites": [["Sc", "4a", 0, 0, 0], ["Ti", "4c", 0.25, 0.25, 0.25], ["Al", "16e", 0.6247, 0.6247, 0.6247]], "relaxed_in": "r²SCAN", "before_relaxation": {"source": "a calculated one from the Alexandria database", "space_group": "F-43m", "cell": {"a": 7.427}, "sites": [["Sc", "4a", 0, 0, 0], ["Ti", "4c", 0.25, 0.25, 0.25], ["Al", "16e", 0.6248, 0.6248, 0.6248]]}}, "values": {"formation_energy_eV_per_atom": -0.447, "energy_above_hull_meV_per_atom": 53, "cohesive_energy_eV_per_atom": 4.29, "band_gap_eV": 0.0, "states_at_fermi_level_per_eV_per_atom": 0.42, "unenhanced_sommerfeld_coefficient_mJ_per_K2_per_mol_of_atoms": 0.98, "density_g_per_cm3": 3.27, "volume_Å3_per_atom": 16.97, "magnetic_order": "ferromagnetic", "kind_of_order_is_decided_in_this_method": true, "net_moment_μB_per_formula_unit": 0.89, "dimensions_of_bonding": 3, "is_polar": false, "nearest_neighbours_Å": {"Al–Al": 2.62, "Sc–Al": 3.07, "Ti–Al": 3.07}, "neighbours": {"Sc": "12 Al at 3.07 Å and 4 Ti at 3.21 Å", "Ti": "12 Al at 3.07 Å and 4 Sc at 3.21 Å", "Al": "6 Al (3 at 2.62 and 3 at 2.63 Å), 3 Ti at 3.07 Å and 3 Sc at 3.07 Å [icosahedron]"}, "lowest_mixture_of_other_formulas": [{"formula": "ScAl2", "space_group": "Fd-3m", "share_of_atoms": 0.5, "formation_energy_eV_per_atom": -0.53, "structure_is_from": "the Materials Project"}, {"formula": "TiAl2", "space_group": "I4_1/amd", "share_of_atoms": 0.5, "formation_energy_eV_per_atom": -0.471, "structure_is_from": "the Materials Project"}], "energy_above_that_mixture_meV_per_atom": 53}, "run_times": {"relaxation_and_ground_state": ["The learned potential PET-MAD, first guess at the structure, which DFT may not use (6 atoms): 10 s on 4 vCPUs (AMD EPYC).", "r²SCAN single point, 6 runs (6 atoms): from 6 s (432 k-points, light settings) to 15 s (1,024 k-points, spin-polarised) on 4 vCPUs (AMD EPYC), summing to 60 s.", "r²SCAN single point, 2 runs (24 atoms, spin-polarised): 19 s (128 k-points, light settings) and 38 s (256 k-points) on 16 vCPUs (AMD EPYC).", "r²SCAN relaxation, 2 runs (6 atoms, 7×7×7 k-mesh, spin-polarised, 4 steps): 14 to 15 s each on 4 vCPUs (AMD EPYC).", "r²SCAN single point, 2 runs (12 atoms, spin-polarised, light settings): 33 s (256 k-points) and 45 s (216 k-points) on 4 vCPUs (AMD EPYC).", "r²SCAN single point (24 atoms, 128 k-points, spin-polarised, light settings): 33 s on 16 vCPUs (AMD EPYC).", "r²SCAN single point with band energies (6 atoms, 1,024 k-points, bands at 83 k-points, spin-polarised): 18 s on 4 vCPUs (AMD EPYC).", "Together these used 37 vCPU-minutes."]}}